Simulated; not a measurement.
{"formula": "HgGe2I4", "space_group": "R-3m", "property": "spin–orbit splittings at the band edges", "method": {"name": "r²SCAN with spin–orbit coupling", "program": "dft", "known_error": "In our tests on 11 semiconductors with no atom heavier than tellurium, r²SCAN's split-off energies were typically 5% under the measured ones (in Carrier and Wei, arXiv:cond-mat/0403409), while its gaps are usually too narrow, and its spin splittings have had only one test against measurement (Sakano et al., arXiv:1205.3005)."}, "notes": ["The bands, and so the gap, were made self-consistent with spin–orbit coupling, with no atom moved.", "The crystal has an inversion, which with time reversal keeps every level twofold, so no band's spins are split.", "Coordinates of k are in the reciprocal axes of the conventional cell.", "The remaining notes are on the crystal's structure and ground state.", "The gap of a halide in r²SCAN+rVV10 is typically 25 to 35% too narrow, by our tests.", "With spin–orbit coupling a gap in r²SCAN+rVV10 is usually too narrow, so it needn't be nearer the real one than the gap without."], "structure": {"cell": {"a": 4.196, "c": 49.225}, "sites": [["Hg", "3a", 0, 0, 0], ["Ge", "6c", 0, 0, 0.4297], ["I", "6c", 0, 0, 0.1321], ["I", "6c", 0, 0, 0.2728]], "relaxed_in": "r²SCAN+rVV10", "starting_structure": "a calculated one from the Alexandria database"}, "values": {"r²SCAN_gap_without_the_coupling_eV": 2.1, "r²SCAN_gap_with_the_coupling_eV": 1.96, "valence_top_at": "zone-boundary point k = (0, 0, 1.5)", "conduction_bottom_at": "zone-boundary point k = (0, 0, 1.5)", "valence_spin_splitting_meV": 0, "valence_spin_splitting_coefficient_α_eV_Å": 0, "conduction_spin_splitting_meV": 0, "conduction_spin_splitting_coefficient_α_eV_Å": 0}, "ground_state": {"method": "r²SCAN+rVV10", "program": "dft", "energy_above_hull_meV_per_atom": 65, "magnetic_order": "none"}, "notes_on_the_results": {"notes": ["Without the coupling, neither edge is a threefold level that lies clear of the other bands, so no split-off energy is given."]}, "run_times": {"this_property": ["r²SCAN single point, 2 runs (7 atoms): 10 s (49 k-points) and 25 s (196 k-points) on 4 vCPUs (Intel Xeon).", "r²SCAN single point with band energies, 2 runs (7 atoms, 49 k-points): 11 s (bands at 3 k-points) and 18 s (bands at 29 k-points) on 4 vCPUs (Intel Xeon).", "r²SCAN+SOC single point with band energies (7 atoms, 49 k-points, with a search for the band edges over many further k-points): 6 s on 16 vCPUs (AMD EPYC).", "Together these used 5.9 vCPU-minutes."]}}